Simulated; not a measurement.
{"formula": "Sc5O7", "space_group": "C2/m", "property": "surface energy and work function", "of": {"face": "(0 0 1)", "terminations": ["O, with Sc at 0.51 Å beneath it as cut", "O, with Sc at 0.20 Å beneath it as cut"]}, "method": {"name": "r²SCAN on a slab", "program": "dft", "known_error": "In our r²SCAN tests, work functions were 0.2 eV too low on average and up to 0.7 (37 faces of 16 crystals), and five elements' mean surface energies within 21% of measurement; compounds' are untested."}, "notes": ["The surface stress is rough: in our test on one face of a metal, it went from 0.8 to 1.9 N/m with the mesh and the thickness.", "The cut breaks 19.8 Sc–O (2.06 to 2.34 Å) bonds per nm², for the two new faces together.", "The slab's two sides differ, so its energy and stress are their means, and any pair of numbers is in the order of the terminations.", "The slab is bare and stoichiometric. A learned potential (PET-OMat) chose its cut and starting positions, from which r²SCAN relaxed it, with its middle held. A reconstruction may have been missed, and no other thickness was tried."], "structure": {"cell": {"a": 10.108, "b": 3, "c": 8.972, "beta": 105.46}, "sites": [["Sc", "2a", 0, 0, 0], ["Sc", "4i", 0.109, 0, 0.4169], ["Sc", "4i", 0.3025, 0, 0.189], ["O", "2d", 0, 0.5, 0.5], ["O", "4i", 0.0447, 0, 0.7872], ["O", "4i", 0.2604, 0, 0.6422], ["O", "4i", 0.3428, 0, 0.9473]], "relaxed_in": "r²SCAN", "starting_structure": "a calculated one from the Alexandria database", "slab": {"atoms": 24, "thickness_A": 17.3, "surface_cell": {"a": 3.0, "b": 5.27, "gamma": 106.5}}}, "values": {"mean_surface_energy_J_per_m2": 1.29, "work_function_eV": [2.28, 1.87], "mean_tensile_surface_stress_averaged_over_directions_N_per_m": -2.9, "outer_atoms_move_out_from_slab_middle_A": [{"O": -0.16}, {"O": -0.01}]}, "ground_state": {"method": "r²SCAN", "program": "dft", "energy_above_hull_meV_per_atom": 57, "magnetic_order": "none"}, "run_times": {"this_property": ["The learned potential PET-OMat, first guess at the structure, which DFT may not use (12 atoms): 7 s on 4 vCPUs (Intel Xeon).", "The learned potential PET-OMat, screening and relaxations of candidate slabs, 3 runs (at most 112 atoms): from 66 s (1 face) to 4.6 min (15 faces) on 16 vCPUs, summing to 7.1 min.", "r²SCAN relaxation in a fixed cell (24 atoms, 91 k-points, cell with vacuum, 6 steps): 59 s on 16 vCPUs (AMD EPYC).", "r²SCAN relaxation in a fixed cell (48 atoms, 39 k-points, cell with vacuum, 8 steps): 5 s on one H100 GPU.", "r²SCAN single point, 4 runs: from 83 s (12 atoms, 1,748 k-points) to 4.3 min (24 atoms, 209 k-points, cell with vacuum) on 4 vCPUs (Intel Xeon), summing to 11 min.", "r²SCAN relaxation in a fixed cell (84 atoms, 20 k-points, cell with vacuum, 10 steps): 3.6 min on 16 vCPUs (AMD EPYC).", "r²SCAN single point, 2 runs: 51 s (12 atoms, 1,848 k-points) and 2.3 min (84 atoms, 42 k-points, cell with vacuum) on 16 vCPUs (AMD EPYC).", "Together these used 4.7 vCPU-hours and 5 s of an H100.", "These runs were for 3 cuts of its faces together."]}}